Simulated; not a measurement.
{"material": "amorphous Mg₂₉Zn₂₉Ga₂₃Hf₁₉ oxide", "nominal_atomic_percent": {"Ga": 9.98, "Hf": 8.24, "Mg": 12.58, "O": 56.62, "Zn": 12.58}, "how_its_cells_were_made": "The learned potential PET-MAD-S 1.6 cooled 6 melts of about 100 atoms (starting temperature 2900 to 4300 K) at 63 to 230 K/ps, with its pressure corrected to DFT's, to 45% of their starting temperature, and then to 300 K in a few ps. VASP, in r²SCAN+rVV10 without spin, then relaxed each glass's atoms and volume at 0 K. Springs kept the hot anions from pairing. So fast a quench leaves more disorder than a real glass has, and the composition may really crystallise or unmix.", "cell": "Number 6 of 6. One cell's values scatter about the glass's.", "atoms_in_the_cell": {"Ga": 10, "Hf": 8, "Mg": 12, "O": 55, "Zn": 12}, "structure": {"method": "A learned potential's quench, last relaxed in r²SCAN+rVV10 by our DFT code.", "cubic_cell_side_angstrom": 10.556, "positions_angstrom": {"Ga": [[5.15, 2.94, 9.43], [5.84, 1.18, 5.92], [6.15, 5.28, 0.82], [5.28, 9.63, 3.39], [6.49, 6.7, 8.5], [2.33, 5.19, 5.13], [6.74, 9.37, 7.88], [2.65, 2.44, 0.02], [9.6, 6.76, 8.38], [7.23, 7.14, 3.1]], "Hf": [[8.35, 0.77, 2.97], [8.43, 5.57, 5.76], [2.44, 10.39, 1.7], [1.71, 8.87, 9.49], [5.08, 7.04, 5.73], [5.68, 2.03, 1.72], [1.4, 7.65, 6.49], [0.58, 0.15, 4.46]], "Mg": [[3.35, 5.71, 8.66], [3.42, 1.91, 4.48], [9.08, 3.52, 1.19], [1.08, 5.67, 0.38], [4.73, 0.18, 9.34], [9.95, 9.91, 7.37], [3.59, 9.94, 6.26], [8.5, 2.04, 5.87], [7.85, 1.53, 8.86], [1.01, 2.76, 2.71], [10.12, 8.89, 2.0], [7.25, 9.55, 0.56]], "O": [[3.82, 1.39, 1.1], [7.29, 1.1, 4.71], [4.61, 2.62, 5.98], [9.32, 2.69, 9.71], [2.2, 4.16, 10.08], [1.39, 3.04, 7.46], [7.82, 8.05, 1.66], [5.99, 9.18, 9.62], [9.39, 9.79, 3.63], [4.67, 0.18, 4.69], [6.89, 7.81, 6.88], [6.09, 8.14, 4.19], [10.49, 7.04, 1.37], [2.08, 1.14, 3.24], [6.08, 5.79, 2.55], [3.37, 8.13, 5.42], [6.21, 1.53, 9.97], [0.18, 4.36, 1.9], [4.69, 4.2, 8.24], [1.31, 6.57, 4.36], [2.57, 8.95, 7.67], [8.86, 0.06, 1.0], [4.85, 2.81, 3.28], [5.31, 10.47, 7.29], [0.23, 8.13, 8.29], [8.14, 7.36, 9.31], [5.5, 6.44, 10.13], [3.59, 1.85, 9.04], [2.27, 0.75, 5.8], [10.02, 1.78, 3.52], [8.67, 6.31, 3.92], [2.47, 7.01, 9.98], [3.87, 8.96, 2.39], [4.76, 6.77, 7.66], [0.6, 0.12, 8.83], [6.39, 5.34, 5.42], [0.89, 9.59, 0.65], [4.0, 5.68, 4.62], [9.22, 3.83, 5.63], [7.62, 2.51, 2.01], [0.39, 9.17, 5.8], [5.2, 3.73, 0.56], [1.33, 9.28, 3.12], [1.86, 3.53, 4.52], [7.52, 5.2, 7.79], [6.33, 0.04, 2.17], [7.05, 2.29, 7.18], [1.19, 1.72, 0.84], [10.25, 5.37, 9.4], [7.92, 4.96, 0.45], [2.22, 5.76, 6.91], [3.38, 9.69, 10.35], [10.18, 1.14, 6.18], [9.96, 6.52, 6.59], [8.23, 10.34, 8.11]], "Zn": [[5.34, 4.52, 3.84], [0.42, 3.03, 5.74], [4.4, 8.0, 10.37], [8.46, 4.36, 9.2], [3.29, 2.98, 7.33], [8.77, 6.75, 0.54], [1.37, 1.07, 7.42], [10.46, 5.96, 3.04], [6.02, 3.94, 6.8], [2.62, 7.92, 3.6], [0.54, 3.63, 9.04], [10.31, 0.73, 10.48]]}}, "density": {"method": "The volume that VASP's r²SCAN+rVV10 gave after the learned potential's quench.", "known_error": "It was 4% from the measured density (root mean square) in 45 oxide glasses and dense films.", "g_per_cm3": 5.76}, "thermal_conductivity": {"method": "Calculated by the harmonic theory of Allen and Feldman, in r²SCAN+rVV10 without spin, by our plane-wave PAW DFT code. That relaxed the cell's atoms again at its volume, to 0.003 eV/Å, and found its force constants by perturbation theory, at 500 eV and Γ. They were interpolated to 4×4×4 wavevectors, with the long-ranged forces of the Born charges. A mode's diffusivity sums its couplings to the others by the heat flux, and we gave that sum's delta function a Gaussian's standard deviation of 1.1 meV, which is four spacings of the lower half of the modes. The modes have Bose–Einstein statistics, and the structure is frozen at every temperature. Anharmonicity, the long free paths of sound waves, any electrons' heat and a film's interfaces are left out.", "known_error": "It usually reads low, and it failed its check on films. For about 55 bulk oxide glasses at room temperature, it gave a median 0.8 of the measured value, and 0.65 to 1.1 for eight in ten. About a quarter of those were measured as diffusivities, which we multiplied by our own heat capacities. For 19 oxide and nitride films the median was 0.8 too, but that range was 0.5 to 1.6, and it predicted the changes between one laboratory's films no better than assuming none. In–Zn and In–Ga–Zn oxides read 0.45 to 0.75, and no oxide of Hf or Zr could be checked. Other temperatures are nearly unchecked, and the cold values can be much lower still, as Si₃N₄'s was at 100 K.", "at_300_k_w_per_m_k": 0.774, "along_x_y_and_z_at_300_k_w_per_m_k": [0.808, 0.75, 0.764], "by_temperature_w_per_m_k": {"100 K": 0.393, "150 K": 0.542, "200 K": 0.648, "250 K": 0.722, "300 K": 0.774, "400 K": 0.837, "500 K": 0.872, "600 K": 0.892}}, "dielectric_response": {"method": "Perturbation theory in r²SCAN+rVV10 by our DFT code, on a shifted 2×2×2 mesh, with the ions' part from the harmonic modes at Γ. One soft mode can dominate that part in a cell.", "known_error": "These weren't themselves checked against measurements. In 356 oxide cells both constants were a median 2% above those of a method in VASP, whose static constant erred by about 25% against measured oxides. That one was 1.6 to 1.8 times too high for five of nine films with much La or Zr, and only 0.4 to 0.6 of the four highest measured constants, those of Nb₂O₅, SrTa₂O₆, LaLuO₃ and a bismuth borate.", "electronic_dielectric_constant": 3.62, "static_dielectric_constant": 11.9, "mean_born_charges_e": {"Ga": 2.79, "Hf": 4.68, "Mg": 2.07, "O": -2.09, "Zn": 2.06}}, "notes_on_the_results": {"remarks": ["1 of the 6 melts showed Bragg peaks at first, and ended amorphous only when cooled again, faster."]}, "run_times": ["r²SCAN+rVV10 relaxation, perturbation theory with a field and Allen–Feldman sums in our DFT code (97 atoms): 581 s on 16 vCPUs (AMD EPYC)."]}